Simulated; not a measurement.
{"series": "A molecule breaks one of its bonds on a bare surface (the surface: bare monoclinic ZrO₂(-111))", "what_changes": "the etchant", "about": "These values are gathered from the members' own records, and the series may have further members that aren't given here. A pair of members is compared in the methods that have both. The methods disagree on it if two put it in opposite orders, each by more than any stated margin, and it's otherwise too close to tell if one is within that margin. Signs are counted likewise. A percentage is null where the mean size is within the margin. Agreement between methods doesn't show that they're right.", "quantities": [{"quantity": "the barrier from the lowest earlier minimum on the surface to the saddle, in eV", "methods_and_checks": ["Plane-wave PAW DFT on slabs in the DFT code, with no zero-point terms. A learned potential proposed the structures, r²SCAN+rVV10 converged them, and any other method is a single point on those. This sort of step hasn't been checked against measurements. Where 17 saddles from the same search were set against experiments, mostly for small molecules on silicon and metals, r²SCAN+rVV10's energy from the gas was off by 0.38 eV on average (70% of their mean size), and too low in 16. RPBE has no dispersion term, so can put a state that dispersion binds, as it does a large adsorbed molecule, far too high. The methods' agreement is therefore also counted without it."]}, {"quantity": "the largest rise on the whole way from the reactants to the products, any desorption included, in eV", "methods_and_checks": ["Plane-wave PAW DFT on slabs in the DFT code, with no zero-point terms. A learned potential proposed the structures, r²SCAN+rVV10 converged them, and any other method is a single point on those. This sort of step hasn't been checked against measurements. Where 17 saddles from the same search were set against experiments, mostly for small molecules on silicon and metals, r²SCAN+rVV10's energy from the gas was off by 0.38 eV on average (70% of their mean size), and too low in 16. RPBE has no dispersion term, so can put a state that dispersion binds, as it does a large adsorbed molecule, far too high. The methods' agreement is therefore also counted without it."]}, {"quantity": "the saddle's energy from the gas, in eV", "methods_and_checks": ["Plane-wave PAW DFT on slabs in the DFT code, with no zero-point terms. A learned potential proposed the structures, r²SCAN+rVV10 converged them, and any other method is a single point on those. This sort of step hasn't been checked against measurements. Where 17 saddles from the same search were set against experiments, mostly for small molecules on silicon and metals, r²SCAN+rVV10's energy from the gas was off by 0.38 eV on average (70% of their mean size), and too low in 16. RPBE has no dispersion term, so can put a state that dispersion binds, as it does a large adsorbed molecule, far too high. The methods' agreement is therefore also counted without it."]}, {"quantity": "the adsorption energy, in eV", "methods_and_checks": ["Plane-wave PAW DFT on slabs in the DFT code, with no zero-point terms. A learned potential proposed the structures, r²SCAN+rVV10 converged them, and any other method is a single point on those. This sort of step hasn't been checked against measurements. Where 17 saddles from the same search were set against experiments, mostly for small molecules on silicon and metals, r²SCAN+rVV10's energy from the gas was off by 0.38 eV on average (70% of their mean size), and too low in 16. RPBE has no dispersion term, so can put a state that dispersion binds, as it does a large adsorbed molecule, far too high. The methods' agreement is therefore also counted without it."], "members": [{"member": "CCl₄", "r²SCAN+rVV10": -0.81, "HSE06-D3(BJ)": -0.88, "rev-vdW-DF2": -0.65, "RPBE": 0.35}, {"member": "CF₄", "r²SCAN+rVV10": -0.38, "HSE06-D3(BJ)": -0.28, "rev-vdW-DF2": -0.24, "RPBE": 0.25, "ωB97M-V": -0.38}, {"member": "CHF₃", "r²SCAN+rVV10": -0.73, "HSE06-D3(BJ)": -0.59, "rev-vdW-DF2": -0.54, "RPBE": 0.11, "ωB97M-V": -0.74}, {"member": "CH₃Cl", "r²SCAN+rVV10": -0.78, "HSE06-D3(BJ)": -0.79, "rev-vdW-DF2": -0.65, "RPBE": 0.09, "ωB97M-V": -0.79}, {"member": "CH₃F", "r²SCAN+rVV10": -0.74, "HSE06-D3(BJ)": -0.67, "rev-vdW-DF2": -0.6, "RPBE": -0.11, "ωB97M-V": -0.76}, {"member": "Cl₂", "r²SCAN+rVV10": -0.74, "HSE06-D3(BJ)": -0.68, "rev-vdW-DF2": -0.66, "RPBE": -0.03, "ωB97M-V": -0.48}, {"member": "NF₃", "note": "Its own record lists a doubt.", "r²SCAN+rVV10": -0.48, "HSE06-D3(BJ)": -0.38, "rev-vdW-DF2": -0.33, "RPBE": 0.22}, {"member": "SF₆", "note": "Its own record lists a doubt.", "r²SCAN+rVV10": -0.44, "HSE06-D3(BJ)": -0.4, "rev-vdW-DF2": -0.28, "RPBE": 0.3}], "agreement": {"margin": 0.03, "all methods but RPBE": {"on_each_member's_sign": {"agree": 8, "disagree": 0}, "on_each_pair's_order": {"agree": 20, "disagree": 2, "too_close_to_tell": 6}}, "all methods": {"on_each_member's_sign": {"agree": 1, "disagree": 6, "too_close_to_tell": 1}, "on_each_pair's_order": {"agree": 12, "disagree": 12, "too_close_to_tell": 4}}, "HSE06-D3(BJ) against r²SCAN+rVV10": {"on_each_member's_sign": {"agree": 8, "disagree": 0}, "on_each_pair's_order": {"agree": 23, "disagree": 0, "too_close_to_tell": 5}, "mean_difference": 0.0537, "mean_absolute_difference_as_percent_of_the_mean_size": 11.6, "mean_absolute_difference_in_changes_between_members_as_percent_of_their_mean_size": 40.2}, "rev-vdW-DF2 against r²SCAN+rVV10": {"on_each_member's_sign": {"agree": 8, "disagree": 0}, "on_each_pair's_order": {"agree": 22, "disagree": 0, "too_close_to_tell": 6}, "mean_difference": 0.144, "mean_absolute_difference_as_percent_of_the_mean_size": 22.5, "mean_absolute_difference_in_changes_between_members_as_percent_of_their_mean_size": 18.0}, "ωB97M-V against r²SCAN+rVV10": {"on_each_member's_sign": {"agree": 5, "disagree": 0}, "on_each_pair's_order": {"agree": 6, "disagree": 0, "too_close_to_tell": 4}, "mean_difference": 0.044, "mean_absolute_difference_as_percent_of_the_mean_size": 8.9, "mean_absolute_difference_in_changes_between_members_as_percent_of_their_mean_size": 70.4}, "RPBE against r²SCAN+rVV10": {"on_each_member's_sign": {"agree": 1, "disagree": 6, "too_close_to_tell": 1}, "on_each_pair's_order": {"agree": 13, "disagree": 9, "too_close_to_tell": 6}, "mean_difference": 0.785, "mean_absolute_difference_as_percent_of_the_mean_size": 123.1, "mean_absolute_difference_in_changes_between_members_as_percent_of_their_mean_size": 97.5}}}, {"quantity": "the reaction energy, in eV", "methods_and_checks": ["Plane-wave PAW DFT on slabs in the DFT code, with no zero-point terms. A learned potential proposed the structures, r²SCAN+rVV10 converged them, and any other method is a single point on those. This sort of step hasn't been checked against measurements. Where 17 saddles from the same search were set against experiments, mostly for small molecules on silicon and metals, r²SCAN+rVV10's energy from the gas was off by 0.38 eV on average (70% of their mean size), and too low in 16. RPBE has no dispersion term, so can put a state that dispersion binds, as it does a large adsorbed molecule, far too high. The methods' agreement is therefore also counted without it. A member's note names its product. In a plain one just one of the gas's bonds has parted, no halogen has taken the site of one of the surface's anions, and no two of those have bonded. A product that has reacted further can lie far lower, and so doesn't compare with plain ones."], "members": [{"member": "CCl₄", "note": "Its path ends as CCl₃ (near the surface, with no covalent bond to it) + Cl (on 1 Zr), where the CCl₃ is held as a cation, with a Bader charge of +0.6. It's to the lowest product found, which is at another bond or site than the path. The path's own is +0.13 eV in r²SCAN+rVV10. The lowest product found with no other bond of the gas parted is CCl₃ (on 1 O and 2 Zr) + Cl (on 2 Zr).", "r²SCAN+rVV10": -3.32, "HSE06-D3(BJ)": -3.38, "rev-vdW-DF2": -2.85, "RPBE": -1.36}, {"member": "CF₄", "note": "Its path ends as CF₃ (on 1 O) + F (on 1 Zr). It's to the lowest product found, which is at another bond or site than the path. The path's own is -2.17 eV in r²SCAN+rVV10. The lowest product found with no other bond of the gas parted is CF₃ (on 1 O and 1 Zr) + F (on 3 Zr).", "r²SCAN+rVV10": -2.66, "HSE06-D3(BJ)": -2.39, "rev-vdW-DF2": -2.32, "RPBE": -1.31, "ωB97M-V": -2.73}, {"member": "CHF₃", "note": "It ends as CHF₂ (on 1 O and 1 Zr) + F (on 2 Zr). It's to the lowest product found. The first search's product gives -2.46 eV in r²SCAN+rVV10. The lowest product found with no other bond of the gas parted is CHF₂ (on 1 O and 1 Zr) + F (on 3 Zr).", "r²SCAN+rVV10": -2.62, "HSE06-D3(BJ)": -2.32, "rev-vdW-DF2": -2.27, "RPBE": -1.23, "ωB97M-V": -2.67}, {"member": "CH₃Cl", "note": "Its path ends as CH₃ (on 1 O) + Cl (on 2 Zr). It's to the lowest product found, which is at another bond or site than the path. The path's own is -1.86 eV in r²SCAN+rVV10. The lowest product found with no other bond of the gas parted is another form of CH₃ (on 1 O) + Cl (on 2 Zr).", "r²SCAN+rVV10": -1.92, "HSE06-D3(BJ)": -1.98, "rev-vdW-DF2": -1.67, "RPBE": -0.73, "ωB97M-V": -2.02}, {"member": "CH₃F", "note": "Its path ends as CH₃ (on 1 O) + F (on 1 Zr). It's to the lowest product found, which is at another bond or site than the path. The path's own is -1.95 eV in r²SCAN+rVV10. The lowest product found with no other bond of the gas parted is CH₃ (on 1 O) + F (on 2 Zr).", "r²SCAN+rVV10": -2.21, "HSE06-D3(BJ)": -2.08, "rev-vdW-DF2": -1.96, "RPBE": -1.17, "ωB97M-V": -2.27}, {"member": "Cl₂", "note": "Its path ends as Cl (on 1 O and 1 Zr) + Cl (on 2 Zr).", "r²SCAN+rVV10": -1.5, "HSE06-D3(BJ)": -1.47, "rev-vdW-DF2": -1.18, "RPBE": -0.17, "ωB97M-V": -1.54}, {"member": "NF₃", "note": "Its own record lists a doubt. Its path ends as 2 F (each on 1 Zr) + F (on 2 Zr) + N (on 1 O), which forms NO, with the surface's Zr83–O107 and Zr97–O107 parted, where the NO is held as a cation, with a Bader charge of +0.6, where F112 has taken O107's site. That has reacted further, for -5.43 eV in r²SCAN+rVV10, and the value is to the lowest product found that hasn't. The lowest product also has Zr99–O106 parted, which its energy includes. The lowest product found with no other bond of the gas parted, no halogen in an anion's site and no new bond between anions is F (on 3 Zr) + NF₂ (on 1 O and 1 Zr).", "r²SCAN+rVV10": -2.93, "HSE06-D3(BJ)": -2.65, "rev-vdW-DF2": -2.69, "RPBE": -1.81}, {"member": "SF₆", "note": "Its own record lists a doubt. Its path ends as F (on 1 Zr) + F (on 2 Zr) + SF₄ (on 1 Zr), where S109–F114 is stretched by over a fifth, where the SF₄ is held only through its F, with no bond from its S to the surface. It's to the lowest product found, which is at another bond or site than the path. The path's own is -0.30 eV in r²SCAN+rVV10. The lowest product found with no other bond of the gas parted, no halogen in an anion's site and no new bond between anions is F (on 3 Zr) + SF₅ (on 1 O and 1 Zr). DFT also met a lower product, in which F110 has taken O107's site, for a reaction energy of -2.85 eV in r²SCAN+rVV10.", "r²SCAN+rVV10": -2.76, "HSE06-D3(BJ)": -2.63, "rev-vdW-DF2": -2.44, "RPBE": -1.33}], "agreement": {"margin": 0.03, "all methods but RPBE": {"on_each_member's_sign": {"agree": 8, "disagree": 0}, "on_each_pair's_order": {"agree": 27, "disagree": 0, "too_close_to_tell": 1}}, "all methods": {"on_each_member's_sign": {"agree": 8, "disagree": 0}, "on_each_pair's_order": {"agree": 24, "disagree": 1, "too_close_to_tell": 3}}, "HSE06-D3(BJ) against r²SCAN+rVV10": {"on_each_member's_sign": {"agree": 8, "disagree": 0}, "on_each_pair's_order": {"agree": 27, "disagree": 0, "too_close_to_tell": 1}, "mean_difference": 0.128, "mean_absolute_difference_as_percent_of_the_mean_size": 6.3, "mean_absolute_difference_in_changes_between_members_as_percent_of_their_mean_size": 25.4}, "rev-vdW-DF2 against r²SCAN+rVV10": {"on_each_member's_sign": {"agree": 8, "disagree": 0}, "on_each_pair's_order": {"agree": 28, "disagree": 0}, "mean_difference": 0.318, "mean_absolute_difference_as_percent_of_the_mean_size": 12.8, "mean_absolute_difference_in_changes_between_members_as_percent_of_their_mean_size": 12.2}, "ωB97M-V against r²SCAN+rVV10": {"on_each_member's_sign": {"agree": 5, "disagree": 0}, "on_each_pair's_order": {"agree": 10, "disagree": 0}, "mean_difference": -0.064, "mean_absolute_difference_as_percent_of_the_mean_size": 2.9, "mean_absolute_difference_in_changes_between_members_as_percent_of_their_mean_size": 4.6}, "RPBE against r²SCAN+rVV10": {"on_each_member's_sign": {"agree": 8, "disagree": 0}, "on_each_pair's_order": {"agree": 25, "disagree": 1, "too_close_to_tell": 2}, "mean_difference": 1.35, "mean_absolute_difference_as_percent_of_the_mean_size": 54.3, "mean_absolute_difference_in_changes_between_members_as_percent_of_their_mean_size": 44.2}}}]}